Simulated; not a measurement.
{"formula": "Y2Ni4Sn3", "space_group": "Cmce", "property": "Mössbauer parameters", "of": {"nucleus": "119Sn"}, "method": {"name": "r²SCAN", "program": "dft", "known_error": "In our tests its isomer shifts missed 27 measured ones by 0.12 mm/s on average, and its splittings were typically a quarter off, and too large for tin(II)."}, "notes": ["The parameters are for atoms at rest. Velocities are for the γ ray of 23.87 keV. The splitting has the sign of eQVzz, for the excited level's tabulated quadrupole moment Q of −132 mb (Stone, IAEA, INDC(NDS)-0833, 2021). A site's number counts its element's sites in the structure's order.", "The isomer shift is against CaSnO₃ or SnO₂, from the density at the nucleus by a straight line that is fitted to the measured shifts of 27 sites. How well it ranks similar crystals hasn't been tested.", "Spin–orbit coupling is left out, which can move the gradients at and beside Sn. In our tests it moved some heavy elements' by next to nothing, and Bi's in Bi₂Se₃ by over half.", "Where the asymmetry is near 1, the signs and Vzz's axis say little."], "structure": {"cell": {"a": 5.885, "b": 15.902, "c": 6.914}, "sites": [["Y", "8f", 0, 0.1025, 0.4137], ["Ni", "8e", 0.25, 0.4257, 0.25], ["Ni", "8f", 0, 0.1636, 0.0085], ["Sn", "4a", 0, 0, 0], ["Sn", "8e", 0.25, 0.2615, 0.25]], "relaxed_in": "r²SCAN", "starting_structure": "a calculated one from the Alexandria database"}, "values": {"sites": {"Sn1": {"isomer_shift_mm_per_s": 1.39, "quadrupole_splitting_mm_per_s": 0.45, "Vzz_1e21_V_per_m2": -5.11, "asymmetry": 0.56, "Vzz_axis": "at 40° to its shortest bond (to Ni)"}, "Sn2": {"isomer_shift_mm_per_s": 1.72, "quadrupole_splitting_mm_per_s": 1.4, "Vzz_1e21_V_per_m2": -14.9, "asymmetry": 0.92, "Vzz_axis": "along b (towards a neighbouring Ni)"}}, "mean_isomer_shift_mm_per_s": 1.61}, "ground_state": {"method": "r²SCAN", "program": "dft", "energy_above_hull_meV_per_atom": 89, "magnetic_order": "none"}, "notes_on_the_results": {"notes": ["By Löwdin's projections, Sn1's valence shell holds 1.35 s and 3.32 p electrons, of which the p orbital along the axis of Vzz holds 1.10 electrons, and the two across it 1.11 each on average; Sn2's valence shell holds 1.38 s and 3.00 p electrons, of which the p orbital along the axis of Vzz holds 1.14 electrons, and the two across it 0.93 each on average. These counts move charge from anions to cations, so they compare only between sites with like neighbours, and to about 0.03 electron. In our tests such counts followed large changes of a gradient, but not always those of about 10%. In a few test crystals an s electron was worth about +3.6 mm/s of shift, and a p electron −0.4."]}, "run_times": {"this_property": ["r²SCAN single point with electric field gradients, 2 runs (18 atoms): 25 s (320 k-points) and 45 s (576 k-points) on 16 vCPUs (Intel Xeon).", "r²SCAN single point (18 atoms, 320 k-points): 57 s on 16 vCPUs (Intel Xeon).", "Together these used 34 vCPU-minutes."]}}